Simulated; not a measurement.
{"formula": "WS2", "space_group": "P6_3/mmc", "property": "point defect", "of": {"defect": "Sn on W's site"}, "method": {"name": "HSE06 supercell at one k-point, with the atoms relaxed from where r²SCAN+rVV10 left them after a search in PBEsol, and corrected for its size", "program": "VASP 6.6.1, with our DFT code for the band gap and the permittivities, and pydefect 0.10.1 for the correction", "known_error": "This sort of defect wasn't checked systematically, but donors' levels deeper than 0.1 eV were 0.3 eV from measured ones on average, and anion vacancies' 0.5 eV; those tests had no relaxation in the hybrid. This method failed a later check on impurities of many sorts, though it would have passed without the cases in Ge. It missed 11 of 52 measured levels, and we allowed at most a fifth. With each missed one put at a band edge, it was off by 17% of the gap on average, and a guess of mid-gap by 24%. That leaves out 54 more, which it hadn't settled or hadn't been run for. Of the 33 in hosts other than Ge it missed 2, and was off by 9%, against that guess's 24%."}, "notes": ["Charges from +2 to −2 were calculated, in a supercell of 54 atoms whose images lie 9.5 Å apart. There, at one mean-value k-point, away from Γ, VASP relaxed 21 defect structures with PBEsol, and then, with r²SCAN+rVV10, the best at each charge that the defect held. A relaxation stops, often at its first step in the second functional, once it is predicted to gain under 4 meV more in the first or 8 meV in the second, and that gain is counted. One that runs out of steps may have up to 50 meV left. The size correction (after Kumagai and Oba) uses a static permittivity of 5.4 to 13.3 by axis.", "An electron that might trap itself beside it wasn't sought. Only the nearest neighbours are listed, so longer bonds may be left out.", "The remaining notes are on the crystal's structure and ground state.", "The gap in r²SCAN+rVV10 is typically 20 to 30% too narrow, by our tests."], "caution": "Some of these results are doubtful; see the notes after them.", "structure": {"cell": {"a": 3.17, "c": 12.492}, "sites": [["W", "2c", "1/3", "2/3", 0.25], ["S", "4f", "1/3", "2/3", 0.6249]], "relaxed_in": "r²SCAN+rVV10", "starting_structure": "a measured one from the Crystallography Open Database"}, "values": {"stable_charges": null, "transition_levels": null}, "ground_state": {"method": "r²SCAN+rVV10", "program": "our DFT code", "energy_above_hull_meV_per_atom": 0, "magnetic_order": "none"}, "notes_on_the_results": {"notes": ["The defect's levels aren't settled, since not every starting structure settled in the search for a distortion that traps a hole there. What follows is what came out all the same, and none of it is settled.", "VASP then relaxed the perfect cell and five of the defect's structures in HSE06, on the same lattice but without dispersion forces. The perfect cell's atoms moved by up to 0.02 Å, which gained 0.13 eV, and the defect's structures were given the same moves beforehand. The valence-band top is the perfect cell's highest level, moved by r²SCAN's step from its k-point to the true top. The gap of 1.59 eV is HSE06's by our DFT code on r²SCAN's structure, plus the 0.01 eV by which relaxing widened it at the cell's k-point. These values leave out spin–orbit coupling, which narrows the ground state's gap by 0.05 eV.", "As the Fermi level rises through the gap, the defect's charge goes from 0 to −1, then −2. (0/−1) lies 0.55 eV above the valence-band top and 1.04 eV below the conduction-band bottom. (−1/−2) lies 1.29 eV above the valence-band top and 0.30 eV below the conduction-band bottom.", "Counting from the valence-band top, the study from r²SCAN+rVV10's energies, in HSE06's gap of 1.58 eV on r²SCAN's structure, has (0/−1) at 0.55 eV; (−1/−2) at 1.20 eV.", "At a charge of 0, it has 6 S at 2.49 to 2.55 Å, where W had 6 S at 2.40 Å. At a charge of −1, with one unpaired electron and 82% of the atoms' spin on four W, it has 6 S at 2.48 to 2.53 Å, where W had 6 S at 2.40 Å. At a charge of −2, it has 6 S at 2.49 Å, where W had 6 S at 2.40 Å.", "At a charge of +2 the run of a structure that isn't among the stable ones in r²SCAN didn't finish soundly, and is left out.", "The defect's own relaxation in HSE06 gained 0.01 eV at +1, 0.01 eV at 0, 0.00 eV at −1 and 0.01 eV at −2.", "At a charge of 0 the defect can capture an electron from the conduction-band bottom, which frees 1.04 eV. Its luminescence isn't settled, since its levels aren't, so these numbers are only for information. The atoms then move, by 0.9 amu^½ Å in mass-weighted distance, and give 0.04 eV to phonons, so the emission peaks at 1.00 eV. They relax too little within the cell for the phonons' energy to be told from noise, but by a classical estimate the band is 0.11 eV wide at half its height at 300 K. As it came, that energy is 29 meV, for a Huang–Rhys factor of 1.4, which is only for information. The two states' parabolas cross 6.2 eV up, which is the classical barrier to capture without light. Any error in HSE06's gap passes into these energies.", "That near the conduction-band bottom, and at so high a charge, (−1/−2) may not lie in the gap at all, given the error of the correction for the cell's size. Not every starting structure settled in the search for a distortion that traps a hole at a charge of 0, so a lower state at a charge of +1 may have been missed.", "No functional gave this defect settled charges or levels, so there are none to compare. The defect wasn't calculated in DD-RSH-CAM.", "Across a series of dopants on W's site in this crystal, r²SCAN+rVV10, HSE06 and DD-RSH-CAM agree on the trend of the levels that all three give as values. Among 7 dopants, 22 pairs of those levels have the same charges and lie at least 5% of the gap apart in some functional, and all three put 22 of these pairs in the same order. That leaves out any level that one of them doesn't settle, on which they may agree less. On whether a dopant can turn positive, negative, both or neither anywhere in the gap, they agree for 7 of the 7 whose stable charges all three give."]}, "run_times": {"this_property": ["Our DFT code, r²SCAN single point, 2 runs (6 atoms): 5 s (98 k-points) and 5 s (432 k-points) on 4 vCPUs (AMD EPYC).", "Our DFT code, r²SCAN single point with band energies, 4 runs (6 atoms): from 4 s (98 k-points, bands at 7 k-points) to 5 s (98 k-points, bands at 21 k-points) on 4 vCPUs (AMD EPYC), summing to 18 s.", "Our DFT code, HSE06 single point with band energies (6 atoms, 243 k-points, bands at 4 k-points): 33 s on 16 vCPUs (AMD EPYC).", "Our DFT code, r²SCAN DFPT Γ-point phonons, permittivity and Born charges with their ground state (6 atoms, 243 k-points, further k-points of its own for the field's response): 18 s on 16 vCPUs (AMD EPYC).", "pydefect, finite-size charge corrections, 30 runs: 2 to 3 s each on 4 vCPUs (Intel Xeon), summing to 66 s.", "Its runs, timed or not, include those on the perfect crystal, and the semilocal search for the defect's structures."]}}